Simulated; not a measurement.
{"formula": "Sr6AlMo3O14", "space_group": "C2", "property": "piezoelectric response", "method": {"name": "r²SCAN+U (U = 2.7 eV on Mo), from the Berry phases and stresses of strained cells, the Born charges and the vibrations at Γ, at 0 K, with those charges from Berry phases, and with the electronic permittivity in HSE06, in its magnetic order and averaged over that order's domains", "program": "dft", "known_error": "In our tests of r²SCAN on three crystals like wurtzite, d₃₃ was 2 to 20% from the measured one, and a soft crystal's coefficients, or those whose electrons' and atoms' parts largely cancel, can be much further off; none of those tests was on a magnet."}, "notes": ["The coefficients are the independent ones of one structural domain, in Voigt's notation, with x along a and y in the plane of a and b. e is for a held strain, and d for a free crystal. Both change sign in the inverted crystal.", "The remaining notes are on the crystal's structure and ground state.", "The gap in r²SCAN+U may be too narrow, but a U on Mo or W can also open a gap in a crystal that is really a metal.", "r²SCAN+U can choose the wrong magnetic order, or give one to a crystal that really has none.", "With a U, an order of the d orbitals can distort a crystal far more than it really does."], "caution": "Some of these results are doubtful; see the notes after them.", "values": {"largest_longitudinal_e_C_per_m2": 0.21, "largest_longitudinal_d_pC_per_N": 1.0, "largest_shear_d_pC_per_N": 2.4, "size_of_hydrostatic_d_pC_per_N": 0.8, "largest_longitudinal_g_mV_m_per_N": 6.0, "largest_thickness_coupling_k2_percent": 0.1, "largest_shear_thickness_coupling_k2_percent": 0.1, "largest_clamped_film_e31f_C_per_m2": 0.24, "largest_harvesting_figure_GPa": 0.26, "e_C_per_m2": {"e14": 0.12, "e16": 0.02, "e21": -0.1, "e22": -0.18, "e23": -0.06, "e25": 0.05, "e34": -0.02, "e36": 0.17}, "d_pC_per_N": {"d14": 1.9, "d16": 0.5, "d21": -0.1, "d22": -0.7, "d23": 0.0, "d25": 0.4, "d34": -0.1, "d36": 2.4}, "elastic_constants_GPa": {"C11": 240, "C12": 104, "C13": 89.0, "C22": 255, "C23": 102, "C33": 242, "C44": 66.2, "C55": 101, "C66": 68.3, "C15": 3.2, "C25": -2.9, "C35": 10.6, "C46": -5.0}}, "structure": {"cell": {"a": 5.559, "b": 20.547, "c": 5.56, "beta": 90.8}, "sites": [["Sr", "2a", 0, 0, 0], ["Sr", "2a", 0, 0.176, 0], ["Sr", "2a", 0, 0.3741, 0], ["Sr", "2b", 0, 0.5006, 0.5], ["Sr", "2b", 0, 0.6764, 0.5], ["Sr", "2b", 0, 0.8695, 0.5], ["Al", "2a", 0, 0.5836, 0], ["Mo", "2a", 0, 0.7769, 0], ["Mo", "2b", 0, 0.0853, 0.5], ["Mo", "2b", 0, 0.2803, 0.5], ["O", "2a", 0, 0.4913, 0], ["O", "2a", 0, 0.6787, 0], ["O", "2a", 0, 0.8782, 0], ["O", "2b", 0, 0.1782, 0.5], ["O", "2b", 0, 0.3815, 0.5], ["O", "2b", 0, 0.9912, 0.5], ["O", "4c", 0.2082, 0.7772, 0.7164], ["O", "4c", 0.2235, 0.2784, 0.795], ["O", "4c", 0.2431, 0.5865, 0.2461], ["O", "4c", 0.2489, 0.586, 0.7561]], "relaxed_in": "r²SCAN+U (U = 2.7 eV on Mo)", "starting_structure": "a guess, made by putting other elements into another crystal's structure, and relaxing or resizing it with learned potentials"}, "ground_state": {"method": "r²SCAN+U", "program": "dft", "energy_above_hull_meV_per_atom": 4, "magnetic_order": "antiferromagnetic"}, "notes_on_the_results": {"notes": ["Those differ slightly, which adds to the error of any difference between the runs, and can by itself fail a check.", "Perturbation theory here doesn't take r²SCAN with spin, so the electronic permittivity, on which k² and g rest in part, is HSE06's. The field's k-mesh was a little too coarse. So HSE06's response is corrected by half of the change that PBEsol+U shows from that mesh to a converged one, since HSE06's electronic permittivity changed by about that share in our tests. Uncorrected, the mean electronic permittivity is 6.28. In our tests HSE06's electronic permittivity was 5% below the measured one in MnO, and 7 to 25% below PBEsol+U's in four oxides.", "The longitudinal e is largest in size along (x, y, z) = (−0.43, 0.77, 0.47), at −0.21 C/m². Of that, −0.07 comes from the electrons with the atoms held, and −0.14 from the atoms' shifts, to which the vibration at 634 cm⁻¹ (83% O and 11% Mo, by kinetic energy) gives −0.08.", "A plate's most nearly longitudinal thickness vibration has a coupling k² of up to 0.1%, with the plate's normal along (x, y, z) = (−0.37, 0.84, 0.41). Along it, the static permittivity with the cell held is 18.2, and the stiffness against stretching is 253 GPa. A shear thickness vibration's k² is up to 0.1%, with the normal along (x, y, z) = (0.75, 0.00, 0.66). Its motion is along (x, y, z) = (0.00, 1.00, 0.00), with an e of 0.15 C/m² in size and a stiffness at zero field of 62.5 GPa. The static permittivity along that normal is 27.1.", "In a film that its substrate holds in the plane, the transverse coefficient e₃₁,f, which is the charge on its faces for a stretch in the plane, is up to 0.24 C/m² in size, with the film's normal along (x, y, z) = (0.49, 0.49, 0.72). With that normal, e₃₁,f is −0.24 C/m² for a stretch along (x, y, z) = (−0.61, 0.78, −0.12), against −0.05 for one across that. Of the −0.24, −0.03 comes from the electrons with the atoms held, and −0.21 from the atoms' shifts, to which the vibration at 105 cm⁻¹ (68% Sr, 21% O and 10% Mo, by kinetic energy) gives −0.10. The harvesting figure e₃₁,f²/ε is up to 0.26 GPa, with the normal along (x, y, z) = (0.50, 0.53, 0.69), where e₃₁,f is 0.23 C/m² in size and the film's relative permittivity is 23.7.", "In size, the largest longitudinal d is 1.0 pC/N, along (x, y, z) = (−0.49, 0.69, 0.53). The largest voltage coefficient g of a plate with electrodes on its faces, which is d over the free crystal's permittivity, both along its normal, is 6.0 mV m/N, along (x, y, z) = (−0.42, 0.79, 0.45). The largest shear coefficient of any cut is 2.4 pC/N in size, with the field along (x, y, z) = (0.07, 0.00, 1.00), and the shear in the plane normal to the field. The hydrostatic coefficient, which is the polarisation that an equal pressure on all sides gives, is 0.8 pC/N in size. For a field along the polar axis, in whichever sense gives the larger result, the least of the three principal strain coefficients is −0.2 pC/N. That is no further from zero than its error of 0.8 pC/N, so its sign isn't settled.", "A comparison in PBEsol, with a U of 4.38 eV on Mo, on the crystal relaxed again, gave no result. A small error in the forces would change the coefficients e by more than a quarter, mostly through the vibration at 35 cm⁻¹. That vibration's kinetic energy is 66% O and 34% Sr. That relaxation, and any run in PBEsol with phonons or Berry phases, count in this record's times, but not in its values.", "The remaining notes are on the crystal's structure and ground state.", "The crystal's relaxation began in space group Amm2 with 24 atoms in the primitive cell, and didn't keep that symmetry."]}, "run_times": {"this_property": ["r²SCAN+U finite-difference Γ-point phonons with their ground state (48 atoms, 40 k-points, spin-polarised): 2.8 h on 16 vCPUs (Intel Xeon).", "r²SCAN+U single point with Berry-phase polarisation, 158 runs (48 atoms, 100 k-points, spin-polarised): 2.2 to 10 min each on 16 vCPUs, summing to 15 h.", "HSE06 single point, with its SCF unconverged (48 atoms, 18 k-points, spin-polarised): 7.4 min on 16 vCPUs (Intel Xeon).", "HSE06 single point (48 atoms, 18 k-points, spin-polarised): 91 min on 16 vCPUs (Intel Xeon).", "HSE06 DFPT permittivity and Born charges with their ground state, with its SCF unconverged (48 atoms, 18 k-points, spin-polarised): 5.7 min on 32 vCPUs (Intel Xeon).", "HSE06 DFPT permittivity and Born charges with their ground state (48 atoms, 18 k-points, spin-polarised): 3.6 h on 32 vCPUs (Intel Xeon).", "PBEsol+U single point, 4 runs (48 atoms, spin-polarised): from 29 s (18 k-points) to 1.9 min (75 k-points) on 16 vCPUs (Intel Xeon), summing to 4.4 min.", "PBEsol+U search for the lowest filling of the orbitals (48 atoms, 6 k-points, spin-polarised, light settings): 8.0 min on 4 vCPUs (Intel Xeon).", "PBEsol+U single point with band energies, 4 runs (48 atoms, spin-polarised): from 3.3 min (75 k-points, bands at 36 k-points) to 10 min (75 k-points, bands at 82 k-points) on 16 vCPUs (Intel Xeon), summing to 24 min.", "PBEsol+U DFPT permittivity and Born charges with their ground state (48 atoms, 18 k-points, spin-polarised): 18 min on 16 vCPUs (Intel Xeon).", "PBEsol+U DFPT permittivity and Born charges with their ground state (48 atoms, 40 k-points, further k-points of its own for the field's response, spin-polarised): 15 min on 16 vCPUs (Intel Xeon).", "PBEsol+U relaxation (48 atoms, 18 k-points, spin-polarised, 8 steps): 76 s on 16 vCPUs (Intel Xeon).", "PBEsol+U DFPT Γ-point phonons, permittivity and Born charges with their ground state (48 atoms, 40 k-points, further k-points of its own for the field's response, spin-polarised): 61 min on 16 vCPUs (Intel Xeon).", "PBEsol+U single point with Berry-phase polarisation, 13 runs (48 atoms, 100 k-points, spin-polarised): 2.1 to 5.2 min each on 16 vCPUs (Intel Xeon), summing to 42 min.", "Together these used 466 vCPU-hours."]}}